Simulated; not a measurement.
{"formula": "Co2ZrIn", "space_group": "Fm-3m", "property": "magnetic ground state among collinear orders", "method": {"name": "r²SCAN", "program": "dft", "known_error": "On metals of V to Ni other than oxides and halides in our tests, it told rightly whether a magnet has a net moment or is an antiferromagnet in 82 of 96, made strong magnets' net moments 14% too large on average, and gave moments to 13 of 22 that have no magnetic order. Its competing phases and elements may have used one too. Put on one zero, their energies agreed within 0.13 meV per atom in nine of ten, but about one magnetic run in fifty ended in another state."}, "notes": ["The moments are spins alone, and a site's is that within a sphere whose radius is about 0.4 of its atom's shortest bond.", "Plain r²SCAN's moments in the antiferromagnetic metals that we tested were about right where the measured ones are large, but 1 to 2 μB too high where those are about 2 μB or less. Plain r²SCAN also gives moments, small or large, to many metals that have no magnetic order."], "caution": "Some of these results are doubtful; see the notes after them.", "structure": {"cell": {"a": 6.3}, "sites": [["Co", "8c", 0.25, 0.25, 0.25], ["Zr", "4a", 0, 0, 0], ["In", "4b", 0.5, 0.5, 0.5]], "relaxed_in": "r²SCAN", "starting_structure": "a calculated one from the Open Quantum Materials Database"}, "values": {"magnetic_order": "antiferromagnetic", "kind_of_order_is_decided_in_this_method": true, "net_moment_μB_per_formula_unit": 0.0, "site_moments_μB": {"Co": [1.46, -1.46]}, "list_of_orders": [{"order": "the ground state's order (spins opposed in 1/3 of the Co–Co pairs at 3.13 Å)", "energy_meV_per_magnetic_atom": -100}, {"order": "spins opposed in half of the Co–Co pairs at 3.13 Å", "energy_meV_per_magnetic_atom": -51}, {"order": "parallel spins (0.9 μB on Co)", "energy_meV_per_magnetic_atom": 0}, {"order": "spins opposed in 2/3 of the Co–Co pairs at 3.13 Å", "energy_meV_per_magnetic_atom": 36}, {"order": "spins opposed in all of the Co–Co pairs at 3.13 Å", "energy_meV_per_magnetic_atom": 102}]}, "ground_state": {"method": "r²SCAN", "program": "dft", "energy_above_hull_meV_per_atom": 0}, "notes_on_the_results": {"notes": ["By their coarse meshes of k-points, the list's energies can be several meV off.", "Spins are opposed in 1/3 of the Co–Co pairs at 3.15 Å and in 2/3 at 4.45 Å. The spins form alternating (100) layers, 3.1 Å apart.", "This is the lowest state found from eight collinear starts. The list's distances and energies, per Co, are from rougher runs with fewer k-points, on the structure relaxed from parallel spins. With the two compared states relaxed and with the full k-points, this state lies 115 meV per Co below parallel spins. The list leaves out further states, from +9.5 up.", "In its magnetic order, a distortion strains the crystal by up to 1.9%, which is averaged out in the structure that is given."]}}